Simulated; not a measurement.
{"series": "Zr(cyclo[C(CH2)CHCHCHCH])(CH3O)(MeCp)(CH3)* (MeCp is methylcyclopentadienyl, C6H7), on the clean faces of conductors", "what_changes": "the face", "about": "These values are gathered from the members' own records, and the series may have further members that aren't given here. A pair of members is compared in the methods that have both. The methods disagree on it if two put it in opposite orders, each by more than any stated margin, and it's otherwise too close to tell if one is within that margin. Signs are counted likewise. A percentage is null where the mean size is within the margin. Agreement between methods doesn't show that they're right.", "quantities": [{"quantity": "the energy of Zr(solid) + 14 CH4(g) + H2O(g) → Zr(cyclo[C(CH2)CHCHCHCH])(CH3O)(MeCp)(CH3)* + 19.5 H2(g), in eV", "methods_and_checks": ["Plane-wave PAW DFT. rev-vdW-DF2 made the structures and vibrations, from starts that learned potentials proposed, and r²SCAN+rVV10, optB88-vdW and RPBE are single points on those structures. optB88-vdW is close kin to rev-vdW-DF2, so their agreement shows little, and RPBE has no dispersion, so it binds large fragments too weakly. A star marks what is adsorbed. Each fragment is alone in its cell on a clean face, where a film that grows is crowded and rough. Energies are electronic, with no zero-point energy unless they say so. Against 9 binding energies of H, O and small molecules on Ru, Rh and Ir, derived from measurements, the mean absolute error was 0.33 eV (29% of the mean size) in rev-vdW-DF2, 0.49 (43%) in r²SCAN+rVV10, 0.33 (29%) in optB88-vdW and 0.29 (25%) in RPBE. In rev-vdW-DF2, all of them were too strong. RPBE's error is mostly that of NH₃ and two alkanes, which it binds too weakly or not at all. In rev-vdW-DF2, 7 differences between them of over 0.2 eV (0.61 on average) were 25% off, and 100% had the right sign. So rev-vdW-DF2 missed our pass mark (0.2 eV and 25%, with differences under 50% off and 85% right in sign). Trends between faces are barely tested. No measured case had a halogen, a precursor or a large ligand, or was on Mo or a compound. In all 26 whole reactions that were checked against tabulated enthalpies (of metal halides, carbonyls and RuO₄), all four methods put the way from the gaseous precursor to the film too far uphill, by a mean 1.6 to 1.9 eV a molecule (47% to 57% of the mean size). Their spread doesn't show this error, and how it's shared among the steps is unknown."], "members": [{"member": "D0₂₃-ZrAl₃(110)", "rev-vdW-DF2": 10.13, "r²SCAN+rVV10": 11.56, "optB88-vdW": 9.7, "RPBE": 14.14}, {"member": "ZrSi₂(021)", "rev-vdW-DF2": 10.25, "r²SCAN+rVV10": 11.67, "optB88-vdW": 9.86, "RPBE": 13.89}], "agreement": {"margin": 0.05, "all methods but RPBE": {"on_each_member's_sign": {"agree": 2, "disagree": 0}, "on_each_pair's_order": {"agree": 1, "disagree": 0}}, "all methods": {"on_each_member's_sign": {"agree": 2, "disagree": 0}, "on_each_pair's_order": {"agree": 0, "disagree": 1}}, "r²SCAN+rVV10 against rev-vdW-DF2": {"on_each_member's_sign": {"agree": 2, "disagree": 0}, "on_each_pair's_order": {"agree": 1, "disagree": 0}, "mean_difference": 1.42, "mean_absolute_difference_as_percent_of_the_mean_size": 14.0, "mean_absolute_difference_in_changes_between_members_as_percent_of_their_mean_size": 8.3}, "optB88-vdW against rev-vdW-DF2": {"on_each_member's_sign": {"agree": 2, "disagree": 0}, "on_each_pair's_order": {"agree": 1, "disagree": 0}, "mean_difference": -0.41, "mean_absolute_difference_as_percent_of_the_mean_size": 4.0, "mean_absolute_difference_in_changes_between_members_as_percent_of_their_mean_size": 33.3}, "RPBE against rev-vdW-DF2": {"on_each_member's_sign": {"agree": 2, "disagree": 0}, "on_each_pair's_order": {"agree": 0, "disagree": 1}, "mean_difference": 3.83, "mean_absolute_difference_as_percent_of_the_mean_size": 37.5, "mean_absolute_difference_in_changes_between_members_as_percent_of_their_mean_size": 308.3}}}]}